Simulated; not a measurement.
{"material": "amorphous W₄₀Pb₃₆Te₂₄ oxide", "nominal_atomic_percent": {"O": 67.11, "Pb": 11.84, "Te": 7.89, "W": 13.16}, "how_its_cells_were_made": "The learned potential PET-MAD-S 1.6 cooled 6 melts of about 101 atoms (starting temperature 3800 to 4400 K) at 84 to 97 K/ps, with its pressure corrected to DFT's, to 45% of their starting temperature, and then to 300 K in a few ps. VASP, in r²SCAN+rVV10 without spin, then relaxed each glass's atoms and volume at 0 K. Springs kept the hot anions from pairing. So fast a quench leaves more disorder than a real glass has, and the composition may really crystallise or unmix.", "cell": "Number 6 of 6. One cell's values scatter about the glass's.", "atoms_in_the_cell": {"O": 67, "Pb": 12, "Te": 8, "W": 13}, "structure": {"method": "A learned potential's quench, last relaxed in r²SCAN+rVV10 by our DFT code.", "cubic_cell_side_angstrom": 11.674, "positions_angstrom": {"O": [[2.31, 5.8, 5.27], [5.82, 9.12, 5.33], [6.26, 10.45, 1.14], [1.59, 10.89, 10.01], [4.1, 4.68, 9.58], [4.0, 9.14, 2.12], [0.44, 1.29, 5.68], [6.43, 4.41, 8.16], [6.96, 1.67, 1.1], [5.31, 6.3, 6.42], [7.4, 4.01, 4.84], [0.46, 1.03, 2.97], [2.75, 2.99, 3.41], [9.4, 5.39, 3.37], [9.55, 7.01, 1.3], [1.21, 4.14, 7.24], [7.61, 11.63, 10.66], [4.95, 11.43, 3.47], [9.43, 1.83, 5.46], [2.31, 2.68, 9.79], [10.92, 0.65, 10.86], [1.12, 7.9, 7.38], [6.26, 10.58, 7.6], [9.4, 5.18, 10.92], [0.12, 1.28, 8.34], [8.59, 9.91, 6.01], [3.89, 8.21, 10.96], [3.81, 11.08, 0.02], [8.22, 10.51, 3.35], [5.39, 6.18, 0.14], [4.86, 2.2, 4.53], [1.82, 10.39, 3.9], [8.98, 8.0, 4.05], [6.6, 6.46, 3.67], [2.93, 6.21, 7.87], [1.12, 6.9, 1.47], [8.94, 9.71, 0.38], [9.35, 4.04, 7.81], [10.95, 4.45, 1.47], [8.39, 6.34, 6.03], [9.15, 1.29, 8.53], [1.27, 8.15, 10.26], [4.18, 11.37, 6.09], [11.39, 6.02, 8.62], [3.18, 9.36, 8.37], [5.38, 3.56, 2.34], [0.86, 10.66, 1.24], [5.5, 6.84, 8.99], [7.21, 7.99, 11.37], [11.38, 3.48, 4.27], [7.87, 4.44, 1.44], [8.71, 9.34, 9.25], [10.92, 9.38, 2.88], [1.43, 10.94, 7.15], [5.97, 9.47, 10.01], [2.58, 4.69, 0.21], [4.08, 3.85, 6.91], [10.6, 11.36, 4.27], [11.03, 3.53, 9.81], [11.48, 6.4, 5.99], [8.73, 6.52, 8.77], [3.31, 5.61, 2.69], [8.93, 2.35, 10.98], [11.14, 9.21, 5.6], [11.33, 9.57, 8.45], [3.39, 0.75, 2.0], [9.55, 1.97, 2.76]], "Pb": [[7.22, 8.12, 7.37], [2.32, 2.14, 7.39], [7.8, 2.6, 7.05], [7.53, 8.49, 2.09], [1.81, 0.82, 0.06], [4.58, 11.02, 9.16], [6.05, 3.82, 0.19], [4.6, 7.35, 4.46], [7.14, 1.93, 3.42], [11.3, 8.58, 0.53], [2.76, 9.53, 5.99], [0.15, 5.63, 3.56]], "Te": [[3.4, 1.05, 3.9], [11.39, 0.03, 6.88], [4.27, 4.05, 3.76], [10.88, 8.05, 7.07], [2.88, 6.47, 1.06], [2.25, 4.53, 9.97], [6.01, 10.94, 5.78], [8.52, 0.91, 0.44]], "W": [[9.85, 5.23, 9.05], [1.45, 9.42, 9.06], [9.39, 9.7, 4.43], [5.46, 7.55, 10.64], [10.68, 1.88, 4.15], [7.8, 9.74, 10.65], [4.88, 5.16, 7.78], [8.0, 5.66, 4.47], [4.57, 10.73, 1.64], [0.4, 10.84, 2.97], [10.43, 1.84, 9.64], [1.49, 5.86, 6.81], [9.44, 5.24, 1.08]]}}, "density": {"method": "The volume that VASP's r²SCAN+rVV10 gave after the learned potential's quench.", "known_error": "It was 4% from the measured density (root mean square) in 45 oxide glasses and dense films.", "g_per_cm3": 7.27}, "thermal_conductivity": {"method": "Calculated by the harmonic theory of Allen and Feldman, in r²SCAN+rVV10 without spin, by our plane-wave PAW DFT code. That relaxed the cell's atoms again at its volume, to 0.003 eV/Å, and found its force constants by perturbation theory, at 500 eV and Γ. They were interpolated to 4×4×4 wavevectors, with the long-ranged forces of the Born charges. A mode's diffusivity sums its couplings to the others by the heat flux, and we gave that sum's delta function a Gaussian's standard deviation of 0.9 meV, which is four spacings of the lower half of the modes. The modes have Bose–Einstein statistics, and the structure is frozen at every temperature. Anharmonicity, the long free paths of sound waves, any electrons' heat and a film's interfaces are left out.", "known_error": "It usually reads low, and it failed its check on films. For about 55 bulk oxide glasses at room temperature, it gave a median 0.8 of the measured value, and 0.65 to 1.1 for eight in ten. About a quarter of those were measured as diffusivities, which we multiplied by our own heat capacities. For 19 oxide and nitride films the median was 0.8 too, but that range was 0.5 to 1.6, and it predicted the changes between one laboratory's films no better than assuming none. In–Zn and In–Ga–Zn oxides read 0.45 to 0.75, and no oxide of Hf or Zr could be checked. Other temperatures are nearly unchecked, and the cold values can be much lower still, as Si₃N₄'s was at 100 K.", "at_300_k_w_per_m_k": 0.382, "along_x_y_and_z_at_300_k_w_per_m_k": [0.338, 0.387, 0.422], "by_temperature_w_per_m_k": {"100 K": 0.242, "150 K": 0.296, "200 K": 0.333, "250 K": 0.361, "300 K": 0.382, "400 K": 0.411, "500 K": 0.428, "600 K": 0.439}}, "dielectric_response": {"method": "Perturbation theory in r²SCAN+rVV10 by our DFT code, on a shifted 2×2×2 mesh, with the ions' part from the harmonic modes at Γ. One soft mode can dominate that part in a cell.", "known_error": "These weren't themselves checked against measurements. In 356 oxide cells both constants were a median 2% above those of a method in VASP, whose static constant erred by about 25% against measured oxides. That one was 1.6 to 1.8 times too high for five of nine films with much La or Zr, and only 0.4 to 0.6 of the four highest measured constants, those of Nb₂O₅, SrTa₂O₆, LaLuO₃ and a bismuth borate.", "electronic_dielectric_constant": 4.39, "static_dielectric_constant": 21.3, "mean_born_charges_e": {"O": -2.13, "Pb": 3.47, "Te": 4.05, "W": 5.3}}, "run_times": ["r²SCAN+rVV10 relaxation, perturbation theory with a field and Allen–Feldman sums in our DFT code (100 atoms): 738 s on 16 vCPUs (AMD EPYC)."]}